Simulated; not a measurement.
{"subject": "Diffusion of one Ge adatom on Mo(110)", "series": ["Adatoms on Mo(110), in which the adatom changes", "Ge adatoms on metals' bcc (110) faces, in which the substrate's metal changes"], "substrate": "The cell has Mo₆₄ and one adatom, in 10.89 × 10.89 Å at 109°, and is 22.2 Å high. It was cut from the bcc crystal (a = 3.143 Å in r²SCAN+rVV10), with close-packed rows along x, and its lowest 32 atoms are held. The clean slab was relaxed in each semilocal method, also from one random shake, which found nothing lower by over 0.02 eV. No other reconstruction was tried, whatever the real face does.", "method": {"r²SCAN+rVV10": "Plane-wave PAW in the DFT code, with a cutoff of 450 eV (the middle of a smooth one), 3 × 3 k-points centred on Γ, Gaussian smearing of 0.15 eV extrapolated to zero, and a dipole correction. Sites and saddles were run without spin, unless a test of each found a lower magnetic state. Each site and saddle is converged to 0.03 eV/Å on DFT's own forces, and each saddle's DFT curvature along its path is negative or nearly zero, unless a doubt says otherwise. Forces had an SCF tolerance of 1e-6 eV an atom, which is looser than the default. Each energy had the default, and the program's search for lower electronic states.", "PBEsol": "Converged in the same way at its own lattice constant (-0.4%), with a cutoff of 420 eV. Its points began at r²SCAN+rVV10's, and it had no search of its own for other sites or paths.", "RPBE": "Converged in the same way at its own lattice constant (+1.0%), with a cutoff of 420 eV. Its points began at r²SCAN+rVV10's, and it had no search of its own for other sites or paths.", "search": "The learned potential PET-MAD-S v1.6.0 and then PET-OMAD-S v1.0.0, corrected to this case's 9 r²SCAN+rVV10 points, proposed the structures. From 6 unlike places it found 1 site and traced 2 paths between sites, and 2 exchanges with one surface atom, of which DFT followed the lowest if it came within about 0.6 eV of the hops. Every energy here is DFT's, but which sites a saddle joins, and the stability of each point in other directions, rest on that corrected potential. An exchange that DFT didn't follow can still end far below the adatom's lowest site.", "left_out": "The energies have no zero-point or thermal part, and no spin–orbit coupling. The cell is neutral, and the surface has no defects but those named."}, "known_errors": ["Against 87 measured barriers on flat faces, mostly of metals, r²SCAN+rVV10's median error is 26% (0.08 eV), more often too high than too low, which misses our mark of 20%. Between cases that share an adatom or a substrate and differ by over 0.1 eV, it has the right order in 169 of 186 pairs, with a mean error of 47% of the mean difference. The measurements have errors too, and those of different laboratories sometimes differ severalfold. On the 67 that all three have, the median errors are 25% in r²SCAN+rVV10, 26% in PBEsol and 19% in RPBE.", "Against 26 measured adsorption energies of metal atoms, nearly all on metals, r²SCAN+rVV10's median error is 26% (0.53 eV; always guessing the measured median gives 15%), and it binds too strongly in 21. That misses our mark of 10%.", "A harder search from other starts, begun on another potential, was made for 24 random cases of this sort. It changed none of 31 barriers by over 0.03 eV, and 2 more had a value in only one of the searches. Rearranged structures are only met by chance, and it met one over 0.1 eV below the usual search's lowest in 1 of those cases. In one its lowest site was 1.6 eV (20%) higher.", "In 15 random cases on flat metals, two more layers with a finer k-mesh and more vacuum changed barriers by a mean of 0.01 eV (2% of their mean size) and at most 0.03 eV, and adsorption energies by a mean of 0.04 eV (1% or less of their mean size) and at most 0.14 eV. In 1 case the larger cell gave no barrier. In one more the two cells' lowest sites were unlike structures, 2.8 eV apart.", "In 11 random cases on flat metals, a wider cell changed barriers by a mean of 0.01 eV (3% of their mean size) and at most 0.07 eV, and adsorption energies by a mean of 0.04 eV (1% of their mean size) and at most 0.11 eV. In one more the two cells' lowest sites were unlike structures, 1.1 eV apart."], "meanings": "An adsorption energy is from the clean slab and the free atom, and is negative where the atom binds. A barrier for hopping is the highest saddle on the lowest route that was found from the adatom's lowest site to a copy of it, less that site's energy. A structure counts as rearranged, and not as a site, if an atom of the slab has left its place, or if the adatom lies over 2 Å below where it would touch the slab from above (by covalent radii).", "energies_eV": {"barrier for hopping, in the easiest direction": {"r²SCAN+rVV10": 0.664, "PBEsol": 0.624, "RPBE": 0.563}, "adsorption energy": {"r²SCAN+rVV10": -5.291, "PBEsol": -5.36, "RPBE": -4.492}}, "agreement_between_methods": ["The barrier for hopping spans 0.101 eV among these 3 methods, or 16% of their mean size.", "The adsorption energy spans 0.868 eV among these 3 methods, or 17% of their mean size.", "They agree on the sign of each energy that more than one of them gives."], "rates_per_second": {"about": "At 25, 100, 250 and 400 °C, for crossing one copy of that saddle from the site that its barrier counts from, by transition-state theory with no tunnelling or recrossing. Every method takes r²SCAN+rVV10's prefactors, which treat the adatom alone, on a held slab, as a quantum harmonic oscillator. The prefactors haven't been checked against measurements, and an error of 0.1 eV in a barrier changes a rate 49-fold at 25 °C and 5.6-fold at 400 °C.", "hopping, in the easiest direction": {"prefactor": "3.0e12, 3.0e12, 3.0e12, 3.0e12 (from vibrations of 2.5, 4.6 and 6.0 THz at the site, and 4.1 and 5.8 THz across the saddle)", "r²SCAN+rVV10": "1.8e1, 3.2e3, 1.2e6, 3.2e7", "PBEsol": "8.5e1, 1.1e4, 2.9e6, 6.3e7", "RPBE": "9.1e2, 7.4e4, 1.1e7, 1.8e8", "fastest_over_slowest": "51, 23, 9.4, 5.7"}}, "routes_in_r²SCAN+rVV10": {"barrier for hopping, in the easiest direction": "Routes of this height span the whole plane. On the corrected potential one of them has 1 move, of 2.7 Å, and advances by (-0.9, 2.6) Å."}, "sites_and_saddles_in_r²SCAN+rVV10": {"lowest site": {"place": "a long bridge (the lattice's own site)", "nearest_neighbours_A": "2 Mo at 2.50, 2 Mo at 2.84", "height_over_the_clean_slab's_outermost_atom_A": 1.88, "most_displaced_atom_of_the_slab": "Mo, by 0.09 Å", "adatom's_Bader_charge_e": -0.43, "adatom's_Hirshfeld_moment_muB": 0.0, "change_in_the_work_function_eV": 0.05, "atoms_around_the_adatom_A": "Ge 0.00 0.00 0.00; Mo 0.96 1.35 -1.87; Mo -0.96 -1.35 -1.87; Mo -1.79 1.27 -1.80; Mo 1.79 -1.27 -1.80; Mo 0.00 0.00 -4.01"}, "saddle of the hop": {"energy_over_the_lowest_site_eV": 0.664, "place": "a short bridge", "nearest_neighbours_A": "2 Mo at 2.49", "height_over_the_clean_slab's_outermost_atom_A": 2.01, "most_displaced_atom_of_the_slab": "Mo, by 0.12 Å", "adatom's_Bader_charge_e": -0.3, "adatom's_Hirshfeld_moment_muB": 0.0, "change_in_the_work_function_eV": 0.06, "adatom's_rough_share_of_the_motion_along_the_path": 0.97, "atoms_around_the_adatom_A": "Ge 0.00 0.00 0.00; Mo -1.47 -0.04 -2.01; Mo 1.47 0.04 -2.01; Mo -0.43 -2.53 -1.95; Mo 0.43 2.53 -1.95; Mo 2.27 -2.56 -1.99; Mo -2.27 2.56 -1.99"}}, "clean_surface": {"work_function_eV": {"r²SCAN+rVV10": 4.75, "PBEsol": 4.72, "RPBE": 4.43}, "top_layer's_d_band_centre_from_the_Fermi_level_eV": {"r²SCAN+rVV10": {"Mo": -0.22}}}, "free_atom": {"moment_muB": {"r²SCAN+rVV10": 2.0, "PBEsol": 2.0, "RPBE": 2.0}}, "run_times": ["r²SCAN+rVV10 relaxation of a bulk metal in the DFT code (1 atoms): 9 s on 8 vCPUs (AMD EPYC).", "r²SCAN+rVV10 relaxation of a clean slab (64 atoms): 388 s on 16 vCPUs (AMD EPYC).", "search for sites and paths on the learned potential PET-MAD-S v1.6.0 (65 atoms): 112 s on 8 vCPUs (Intel Xeon).", "r²SCAN+rVV10 single points that steer the search in the DFT code (65 atoms): 299 s on 16 vCPUs (Intel Xeon).", "search for sites and paths on the learned potential PET-OMAD-S v1.0.0, corrected to the DFT points so far, 2 runs (65 atoms): 129 to 264 s each on 8 vCPUs (AMD EPYC, Intel Xeon).", "r²SCAN+rVV10 points that settle a minimum, and its search for lower states, in the DFT code (65 atoms): 755 s on 16 vCPUs (Intel Xeon 6975P-C).", "r²SCAN+rVV10 points that settle a saddle, and its search for lower states, in the DFT code (65 atoms): 1,090 s on 16 vCPUs (Intel Xeon).", "r²SCAN+rVV10 single point of a clean slab, with the search for lower states, in the DFT code (64 atoms): 391 s on 16 vCPUs (AMD EPYC).", "r²SCAN+rVV10 states of a free atom in the DFT code (1 atoms): 199 s on 8 vCPUs (Intel Xeon).", "r²SCAN+rVV10 single points for the adatom's vibrations in the DFT code, 2 runs (65 atoms): 267 to 302 s each on 16 vCPUs (Intel Xeon 6975P-C).", "PBEsol relaxation of a bulk metal in the DFT code (1 atoms): 7 s on 8 vCPUs (AMD EPYC).", "PBEsol relaxation of a clean slab, 2 runs (64 atoms): 19 to 195 s each on 16 vCPUs (AMD EPYC).", "PBEsol single point of a clean slab, with the search for lower states, in the DFT code (64 atoms): 199 s on 16 vCPUs (AMD EPYC).", "PBEsol states of a free atom in the DFT code (1 atoms): 44 s on 8 vCPUs (Intel Xeon).", "PBEsol points that settle a minimum, and its search for lower states, in the DFT code (65 atoms): 250 s on 16 vCPUs (Intel Xeon 6975P-C).", "PBEsol points that settle a saddle, and its search for lower states, in the DFT code (65 atoms): 349 s on 16 vCPUs (Intel Xeon 6975P-C).", "RPBE relaxation of a bulk metal in the DFT code (1 atoms): 7 s on 8 vCPUs (AMD EPYC).", "RPBE relaxation of a clean slab, 2 runs (64 atoms): 21 to 323 s each on 16 vCPUs (AMD EPYC).", "RPBE single point of a clean slab, with the search for lower states, in the DFT code (64 atoms): 215 s on 16 vCPUs (AMD EPYC).", "RPBE states of a free atom in the DFT code (1 atoms): 73 s on 8 vCPUs (AMD EPYC 9755).", "RPBE points that settle a minimum, and its search for lower states, in the DFT code (65 atoms): 308 s on 16 vCPUs (AMD EPYC 9755).", "RPBE points that settle a saddle, and its search for lower states, in the DFT code (65 atoms): 380 s on 16 vCPUs (AMD EPYC 9755)."]}